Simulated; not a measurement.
{"material": "ZrRu₂ on 6H-SiC(0001)", "family": "contacts to silicon carbide", "design": {"semiconductor": "6H-SiC", "face": "(0001)", "contact": "ZrRu2"}, "name": "ZrRu₂ on 6H-SiC(0001)", "semiconductor": "6H-SiC", "semiconductor_face": "(0001)", "contact": "ZrRu2", "contact_structure": "relaxed from COD 1539261", "contact_space_group": "P6_3/mmc", "spin": "none, so any magnetic order is left out", "terminating_element": null, "segregated_element": null, "method": "Periodic cells of alternating semiconductor and contact, each with two interfaces and its own orientation of the contact, which takes the strain. The learned potential PET-MAD chose each cell's endings and arrangement. Our DFT code then relaxed all but the semiconductor's middle in r²SCAN (PAW, 480 eV). A barrier joins r²SCAN's Fermi level to the bulk's HSE06 band edges through the electrostatic potential in that middle, with spin–orbit coupling in the valence edge. It is the named face's, and the interface energy is the mean of that face's and the opposite one's. The interface energy is against the bulk semiconductor and the strained contact, whose strain energy is the learned potential's, at the chemical potentials given, which are in the middle of any range that is left free, and against the pure element for any added atoms. That with no reservoir has each cell at the potentials that favour it least, of those that the two crystals allow. A relaxation has settled once its forces are under 0.12 eV/Å and the next step promises under 0.03 eV, or once they are under 0.35 eV/Å and two steps have gained under 0.03 eV.", "check_against_measurements": {"summary": "This method failed its comparison with measurements on such contacts. Against 8 published barriers of cleanly laid or reacted contacts on bare 6H-SiC, it was 0.39 eV off (root mean square), and 0.18 eV too high on average. Seven more, on oxygen-covered 3C-SiC, were 0.71 eV too low. Over all 15, the difference between two contacts was 0.51 eV off, which is worse than the 0.41 eV of predicting none, and had the right sign in only 12 of 23 pairs that differ by 0.2 eV or more. Most compounds, and interface energies, are unchecked. The calculated gaps are 0.11 to 0.14 eV under the measured ones in Hara's thesis (Kyoto University). So these values are this method's, and aren't known to be a real contact's.", "properties": {}}, "notes": ["with one cell, the barrier is that of the arrangement found, and another search could give a different one", "on this polar face the barrier is rough, as the potential's slope in the semiconductor's middle is followed in a straight line to the face", "every interface is clean and at 0 K; the search lets the outer 3 to 4 Å of each crystal mix, which for a reactive metal can take up most or all of the contact, as that may be only 11 Å thick", "the search is short and can miss the lowest arrangement, and the barriers have no image lowering or band bending", "the k-mesh is shifted to leave out the zone's centre, so states at a band's very edge aren't sampled; a negative barrier means that the Fermi level lies in the band, and its size is rough", "VASP supplied the band edges' small steps from the k-mesh to the true extrema, and the spin–orbit shift", "the search could add or remove outer atoms, so the element that meets the contact needn't be the one that usually ends this face"], "electron_barrier_eV": 0.8, "hole_barrier_eV": 2.11, "hse06_band_gap_eV": 2.91, "interface_energy_J_per_m2": 0.88, "interface_energy_with_no_reservoir_J_per_m2": 1.23, "values_are": "means over the cells", "cells_without_a_result": 0, "barrier_standard_error_eV": 0.27, "barrier_standard_error_is": "from the 0.27 eV by which such a contact's cells usually scatter", "chemical_potentials_against_the_elements_eV": {"Si": -0.36, "C": -0.36, "Zr": -0.61, "Ru": -0.3}, "cells": [{"contact_face": "(0001)", "contact_strains_percent": [3.7, 3.7], "area_angstrom2": 24.6, "formula": "C24Ru16Si27Zr8", "electron_barrier_eV": 0.8, "hole_barrier_eV": 2.11, "interface_energy_J_per_m2": 0.88, "rough_electron_barrier_at_the_opposite_face_eV": 1.35, "k_mesh": [6, 6, 1], "largest_force_eV_per_angstrom": 0.34, "relaxation_settled": true, "thickest_mixed_layer_angstrom": 0.0, "contact_atoms": 24, "contact_atoms_over_3.6_angstrom_from_the_semiconductors": 17, "structure_from_the_learned_potential": {"lattice_angstrom": [[0.0, 5.329, 0.0], [-4.615, -2.664, 0.0], [1.529, 2.678, 38.173]], "species": ["Zr", "Ru", "Zr", "Ru", "Ru", "Ru", "Si", "Si", "Si", "C", "C", "C", "Si", "Si", "Si", "C", "C", "C", "Si", "Si", "Si", "C", "C", "C", "Si", "Si", "Si", "C", "C", "C", "Si", "Si", "Si", "C", "C", "C", "Si", "Si", "Si", "C", "C", "C", "Si", "Si", "Si", "C", "C", "C", "Si", "Si", "Si", "C", "C", "C", "Si", "Si", "Si", "Ru", "Zr", "Zr", "Ru", "Ru", "Ru", "Zr", "Ru", "Zr", "Ru", "Ru", "Ru", "Zr", "Ru", "Zr", "Ru", "Ru", "Ru"], "cartesian_positions_angstrom": [[-4.615, -2.665, -13.802], [-3.078, 0.003, -13.358], [-1.537, 2.665, -12.754], [-3.487, -1.543, -11.288], [-1.538, 0.416, -11.285], [-4.209, 1.126, -11.282], [-1.54, 4.086, -9.734], [-2.769, 1.95, -9.733], [-0.308, 1.954, -9.734], [-3.056, 1.784, -7.863], [-1.54, 4.417, -7.863], [-0.019, 1.788, -7.864], [-4.615, -2.666, -7.274], [-3.077, -0.002, -7.268], [-1.539, 2.663, -7.184], [-3.078, -0.0, -5.36], [-0.001, -0.0, -5.363], [-1.539, 2.664, -5.316], [0.004, 1.773, -4.719], [-1.539, 4.446, -4.719], [-3.082, 1.773, -4.719], [0.0, 1.776, -2.831], [-1.538, 4.441, -2.831], [-3.077, 1.776, -2.831], [-1.538, 0.888, -2.204], [-3.077, -1.776, -2.204], [0.0, 3.553, -2.204], [-1.538, 0.888, -0.317], [-3.077, -1.776, -0.317], [0.0, 3.553, -0.317], [-3.077, 0.0, 0.314], [0.0, 0.0, 0.314], [-1.538, 2.664, 0.314], [-3.077, 0.0, 2.206], [0.0, 0.0, 2.206], [-1.538, 2.664, 2.206], [-1.538, 0.888, 2.831], [-3.077, -1.776, 2.831], [0.0, 3.553, 2.831], [-1.54, 0.889, 4.727], [-3.075, -1.774, 4.727], [0.001, 3.552, 4.727], [-0.001, 1.773, 5.343], [-1.534, 4.442, 5.344], [-3.079, 1.78, 5.343], [-1.532, 4.442, 7.246], [-3.08, 1.783, 7.246], [-4.618, -0.893, 7.246], [-1.538, 2.665, 7.849], [-3.077, 0.001, 7.836], [-4.615, 2.666, 7.888], [-3.077, 0.001, 9.728], [-1.54, 2.666, 9.756], [-4.616, 2.666, 9.827], [-1.599, -0.908, 10.396], [-4.604, -0.824, 10.397], [-3.03, 1.735, 10.398], [-1.539, 2.666, 12.21], [-4.616, 2.668, 12.391], [-3.077, 0.003, 12.955], [-0.733, 3.94, 14.506], [-3.052, 2.731, 14.508], [-0.844, 1.324, 14.509], [-3.086, 0.002, 16.006], [-1.544, 2.668, 16.624], [-0.007, 5.331, 17.075], [-2.343, -1.272, 18.646], [-4.557, 0.002, 18.649], [-2.347, 1.278, 18.648], [-4.618, 2.672, 20.172], [-1.542, 2.673, 20.712], [-3.08, 0.008, 21.267], [-0.748, 1.288, 22.774], [-3.149, 2.678, 22.772], [-0.746, 4.059, 22.77]]}, "structure_relaxed_in_r2scan": {"lattice_angstrom": [[0.0, 5.329, 0.0], [-4.615, -2.664, 0.0], [1.532, 2.662, 38.201]], "species": ["Zr", "Ru", "Zr", "Ru", "Ru", "Ru", "Si", "Si", "Si", "C", "C", "C", "Si", "Si", "Si", "C", "C", "C", "Si", "Si", "Si", "C", "C", "C", "Si", "Si", "Si", "C", "C", "C", "Si", "Si", "Si", "C", "C", "C", "Si", "Si", "Si", "C", "C", "C", "Si", "Si", "Si", "C", "C", "C", "Si", "Si", "Si", "C", "C", "C", "Si", "Si", "Si", "Ru", "Zr", "Zr", "Ru", "Ru", "Ru", "Zr", "Ru", "Zr", "Ru", "Ru", "Ru", "Zr", "Ru", "Zr", "Ru", "Ru", "Ru"], "cartesian_positions_angstrom": [[-4.619, -2.664, -13.741], [-3.069, 0.001, -13.341], [-1.539, 2.671, -12.726], [-3.51, -1.517, -11.294], [-1.546, 0.388, -11.292], [-4.174, 1.134, -11.298], [-1.541, 4.072, -9.735], [-2.754, 1.96, -9.736], [-0.32, 1.964, -9.733], [-3.057, 1.787, -7.865], [-1.54, 4.419, -7.864], [-0.019, 1.789, -7.864], [-4.615, -2.664, -7.276], [-3.077, 0.0, -7.273], [-1.539, 2.665, -7.18], [-3.076, 0.0, -5.362], [-0.0, 0.0, -5.362], [-1.538, 2.664, -5.31], [0.006, 1.773, -4.721], [-1.538, 4.447, -4.721], [-3.083, 1.773, -4.721], [0.0, 1.776, -2.831], [-1.538, 4.441, -2.831], [-3.077, 1.776, -2.831], [-1.538, 0.888, -2.204], [-3.077, -1.776, -2.204], [0.0, 3.553, -2.204], [-1.538, 0.888, -0.317], [-3.077, -1.776, -0.317], [0.0, 3.553, -0.317], [-3.077, 0.0, 0.314], [0.0, 0.0, 0.314], [-1.538, 2.664, 0.314], [-3.077, 0.0, 2.206], [0.0, 0.0, 2.206], [-1.538, 2.664, 2.206], [-1.538, 0.888, 2.831], [-3.077, -1.776, 2.831], [0.0, 3.553, 2.831], [-1.54, 0.891, 4.722], [-3.073, -1.776, 4.722], [-0.001, 3.549, 4.722], [0.003, 1.768, 5.349], [-1.534, 4.446, 5.348], [-3.084, 1.777, 5.348], [-1.532, 4.449, 7.242], [-3.09, 1.778, 7.242], [-4.611, -0.899, 7.243], [-1.539, 2.664, 7.823], [-3.077, -0.0, 7.864], [-4.616, 2.664, 7.923], [-3.076, -0.0, 9.752], [-1.538, 2.664, 9.683], [-4.616, 2.665, 9.871], [-1.605, -0.95, 10.43], [-4.634, -0.8, 10.43], [-2.99, 1.75, 10.43], [-1.54, 2.666, 12.361], [-4.617, 2.665, 12.421], [-3.081, -0.001, 13.042], [-0.679, 3.924, 14.603], [-3.059, 2.781, 14.602], [-0.879, 1.294, 14.602], [-3.076, 0.008, 16.116], [-1.539, 2.672, 16.731], [-0.002, 5.343, 17.175], [-2.355, -1.266, 18.732], [-4.554, 0.014, 18.731], [-2.35, 1.268, 18.739], [-4.619, 2.67, 20.26], [-1.539, 2.689, 20.797], [-3.082, 0.006, 21.351], [-0.764, 1.259, 22.832], [-3.154, 2.688, 22.845], [-0.718, 4.051, 22.845]]}}], "notes_on_the_results": {"notes": ["the search could add or remove atoms at the chemical potentials given, as if from a reservoir, and the interface energy includes what that gained; had the two crystals been their only source, with pure elements left over, the same cells would give 1.23 J/m², or less if those elements reacted in turn"]}, "run_times": ["structure search with the learned potential PET-MAD (75 atoms): 441 s on 16 vCPUs (AMD EPYC).", "r²SCAN relaxation in our DFT code (75 atoms): 144 s on 16 vCPUs (AMD EPYC).", "r²SCAN single point in our DFT code (75 atoms): 216 s on 16 vCPUs (AMD EPYC)."]}